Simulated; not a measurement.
{"formula": "La2Pt4Al3Si", "space_group": "P-4m2", "property": "electric field gradients and quadrupole couplings", "method": {"name": "r²SCAN", "program": "dft", "known_error": "These runs use's own PAW data, which differ from the ground state's."}, "notes": ["The gradients are for atoms at rest. Vzz is the tensor's principal value of largest size. A coupling is the size of eQVzz/h, for the isotope's tabulated quadrupole moment Q (Stone, IAEA, INDC(NDS)-0833, 2021). A site's number counts its element's sites in the structure's order.", "Spin–orbit coupling is left out, which can move the gradients at and beside Pt. In our tests it moved some heavy elements' by next to nothing, and Bi's in Bi₂Se₃ by over half."], "caution": "Some of these results are doubtful; see the notes after them.", "values": {"sites": {"La": {"Vzz_1e21_V_per_m2": 5.67, "asymmetry": 0.23, "isotope": "139La", "quadrupole_coupling_size_MHz": 28.2, "highest_NQR_line_MHz": 6.02}, "Pt1": {"Vzz_1e21_V_per_m2": 4.57, "asymmetry": 0.0, "Vzz_axis": "along c"}, "Pt2": {"Vzz_1e21_V_per_m2": 4.07, "asymmetry": 0.0, "Vzz_axis": "along c"}, "Pt3": {"Vzz_1e21_V_per_m2": 11.8, "asymmetry": 0.81, "Vzz_axis": "at right angles to c"}, "Al1": {"Vzz_1e21_V_per_m2": -1.42, "asymmetry": 0.0, "isotope": "27Al", "quadrupole_coupling_size_MHz": 5.04, "highest_NQR_line_MHz": 1.51}, "Al2": {"Vzz_1e21_V_per_m2": -1.02, "asymmetry": 0.13, "isotope": "27Al", "quadrupole_coupling_size_MHz": 3.63, "highest_NQR_line_MHz": 1.08}, "Si": {"Vzz_1e21_V_per_m2": -1.41, "asymmetry": 0.0}}}, "structure": {"cell": {"a": 4.329, "c": 10.224}, "sites": [["La", "2g", 0, 0.5, 0.2564], ["Pt", "1a", 0, 0, 0], ["Pt", "1b", 0.5, 0.5, 0], ["Pt", "2g", 0, 0.5, 0.6246], ["Al", "1c", 0.5, 0.5, 0.5], ["Al", "2g", 0, 0.5, 0.8731], ["Si", "1d", 0, 0, 0.5]], "relaxed_in": "r²SCAN", "starting_structure": "a calculated one from the Alexandria database"}, "ground_state": {"method": "r²SCAN", "program": "dft", "energy_above_hull_meV_per_atom": 15, "magnetic_order": "none"}, "notes_on_the_results": {"notes": ["At Pt1, a coarser mesh of k-points changes the gradient by 20%.", "At Pt2, a coarser mesh of k-points changes the gradient by 18%.", "By Löwdin's projections in the DFT code, Pt1's d orbitals hold 9.04 electrons, and dxy + dx²−y² − (dxz + dyz)/2 − dz² is −0.05, with z along the axis of Vzz; Pt2's d orbitals hold 9.04 electrons, and dxy + dx²−y² − (dxz + dyz)/2 − dz² is −0.04, with z along the axis of Vzz; Pt3's d orbitals hold 8.98 electrons, and dxy + dx²−y² − (dxz + dyz)/2 − dz² is +0.01, with z along the axis of Vzz. These counts move charge from anions to cations, so they compare only between sites with like neighbours, and to about 0.03 electron. A positive imbalance makes Vzz more positive, but uneven p orbitals, which aren't counted, often outweigh it.", "The gradient at Pt1, Pt2 and Pt3 is what is left of large parts that cancel.", "At La, Al1, Al2 and Si, a coarser mesh of k-points may change the gradient by up to a quarter, or by 0.04 × 10²¹ V/m² where it is small.", "We haven't compared a gradient at Pt1, Pt2 and Pt3 with measurement, so the known error doesn't cover it.", "Where the asymmetry is near 1, Vzz's sign and axis say little."]}, "run_times": {"this_property": ["r²SCAN single point with electric field gradients (10 atoms, 2,048 k-points): 3.3 min on 4 vCPUs (Intel Xeon).", "r²SCAN single point with electric field gradients on a coarser k-mesh as a check (10 atoms, 968 k-points): 3.5 min on 4 vCPUs (Intel Xeon).", "r²SCAN single point (10 atoms, 486 k-points): 33 s on 4 vCPUs (AMD EPYC).", "Together these used 29 vCPU-minutes."]}}